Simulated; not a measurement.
{"formula": "Ag2PbO2", "space_group": "C2/c", "property": "surface energy and band edges", "of": {"face": "(1 1 -1)", "termination": "half a plane of Ag, with PbO at 0.64 Å beneath it as cut"}, "method": {"name": "r²SCAN on a slab, with HSE06 for the band edges that are marked so", "program": "dft", "known_error": "In our tests on ten faces, ionisation energies were on average 0.4 eV off in HSE06 and 0.8 in r²SCAN, and up to 1.1 and 1.7 too low (MgO), and seven faces' affinities 0.3 and 0.4 eV off on average, and up to 0.9 and 1.2; the surface energy is untested."}, "notes": ["The cut leaves half of one plane on each side, and a face that ends in a whole plane can have very different values.", "The cut breaks 5.7 Pb–O (2.44 Å) and 2.8 Ag–O (2.10 Å) bonds per nm², besides 8.5 Ag–Ag (3.04 to 3.20 Å) contacts, for the two new faces together.", "The slab is bare and stoichiometric. A learned potential (PET-OMat) chose its cut and starting positions, from which r²SCAN relaxed it, with its middle held. A reconstruction may have been missed.", "The remaining notes are on the crystal's structure and ground state.", "r²SCAN puts Cu's and Ag's filled d levels too high, so such a compound's gap is typically 0.8 to 1.5 eV too narrow, and can close."], "caution": "Some of these results are doubtful; see the notes after them.", "structure": {"cell": {"a": 9.174, "b": 8.901, "c": 6.084, "beta": 134.66}, "sites": [["Ag", "4a", 0, 0, 0], ["Ag", "4c", 0.25, 0.25, 0], ["Pb", "4e", 0, 0.3811, 0.25], ["O", "8f", 0.1915, 0.4451, 0.1209]], "relaxed_in": "r²SCAN", "starting_structure": "a measured one from the Crystallography Open Database", "slab": {"atoms": 80, "thickness_A": 20.1, "surface_cell": {"a": 6.54, "b": 10.78, "gamma": 91.8}}}, "values": {"surface_energy_J_per_m2": 0.61, "ionisation_energy_eV": 4.79, "electron_affinity_eV": 3.21, "ionisation_energy_hse06_eV": 5.22, "electron_affinity_hse06_eV": 2.97, "gap_at_face_eV": 1.58, "tensile_surface_stress_averaged_over_directions_N_per_m": 0.1, "outer_atoms_move_out_from_slab_middle_A": {"Ag": -0.05}}, "ground_state": {"method": "r²SCAN", "program": "dft", "energy_above_hull_meV_per_atom": 0, "magnetic_order": "none"}, "notes_on_the_results": {"notes": ["Relaxing moves Ag atoms by up to 1.9 Å, so the values are of a face that has rearranged, and may no longer end as it was cut.", "The values leave out spin–orbit coupling, which takes the crystal's gap from 1.58 to 1.51 eV, and can move both band edges.", "The remaining notes are on the crystal's structure and ground state.", "Its cell's a ends 6% longer than in the measured structure from which it began, which is beyond the usual error."]}, "run_times": {"this_property": ["The learned potential PET-OMat, first guess at the structure, which DFT may not use (10 atoms): 8 s on 4 vCPUs (Intel Xeon).", "The learned potential PET-OMat, screening and relaxations of candidate slabs, 3 runs (at most 128 atoms): from 71 s (1 face) to 10 min (12 faces) on 16 vCPUs (AMD EPYC), summing to 13 min.", "r²SCAN single point, 15 runs: from 23 s (60 atoms, 4 k-points, cell with vacuum) to 3.5 min (60 atoms, 45 k-points, cell with vacuum) on 16 vCPUs (AMD EPYC), summing to 14 min.", "r²SCAN single point, 4 runs: from 14 s (10 atoms, 72 k-points) to 19 s (20 atoms, 40 k-points) on 4 vCPUs (AMD EPYC), summing to 65 s.", "r²SCAN relaxation in a fixed cell, 8 runs (cell with vacuum): from 36 s (60 atoms, 6 k-points, 7 steps) to 1.7 min (120 atoms, 4 k-points, 5 steps) on 16 vCPUs (AMD EPYC), summing to 8.3 min.", "r²SCAN single point with band energies, 4 runs (cell with vacuum): from 1.7 min (80 atoms, 8 k-points, bands at 17 k-points) to 3.1 min (100 atoms, 9 k-points, bands at 16 k-points) on 16 vCPUs (AMD EPYC), summing to 10 min.", "r²SCAN single point with band energies, 2 runs (10 atoms, bands at 1 k-point): 7 s (48 k-points) and 8 s (60 k-points) on 4 vCPUs (AMD EPYC).", "HSE06 single point with band energies (10 atoms, 60 k-points, bands at 5 k-points): 17 s on 16 vCPUs (AMD EPYC).", "HSE06 single point, 4 runs (cell with vacuum): from 2.1 min (60 atoms, 4 k-points) to 2.7 min (80 atoms, 2 k-points) on 16 vCPUs (AMD EPYC), summing to 9.5 min.", "Together these used 15 vCPU-hours.", "These runs were for 5 cuts of its faces together."]}}